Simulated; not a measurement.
{"formula": "FeB", "space_group": "Pnma", "property": "relaxed structure and ground state", "method": {"name": "BEEF-vdW", "program": "VASP 6.6.1", "in_general": "The crystal is relaxed with density functional theory in VASP, a plane-wave PAW code, using BEEF-vdW, a nonlocal van der Waals functional that was trained on molecules, solids and surfaces, with spin. DFT starts from a learned potential's guess (PET-MAD or PET-OMat) where that lies near the starting structure, and from the starting structure too where the guess goes far. A few collinear magnetic orders are tried wherever a moment survives, and the relaxation keeps the starting symmetry unless such an order lowers it. All this is at 0 K, for perfectly ordered crystals, without zero-point energy, spin–orbit coupling or a Hubbard U. VASP gives the energies, forces and stresses, and our own optimiser moves the atoms and the cell, with the stress corrected for the finite cutoff."}, "caution": "Some of these results are doubtful; see the notes after them.", "structure": {"cell": {"a": 5.441, "b": 2.948, "c": 4.035}, "sites": [["Fe", "4c", 0.1772, 0.25, 0.1208], ["B", "4c", 0.0345, 0.25, 0.6161]], "relaxed_in": "BEEF-vdW", "starting_structure": "a measured one from the Crystallography Open Database", "before_relaxation": {"space_group": "Pnma", "cell": {"a": 5.502, "b": 2.948, "c": 4.06}, "sites": [["Fe", "4c", 0.1771, 0.25, 0.1199], ["B", "4c", 0.0363, 0.25, 0.6141]]}}, "values": {"volume_Å3_per_atom": 8.09, "density_g_per_cm3": 6.84, "formation_energy_eV_per_atom": -0.319, "band_gap_eV": 0.0, "magnetic_order": "antiferromagnetic", "net_spin_moment_μB_per_formula_unit": 0.0, "largest_atomic_spin_moment_μB": 1.64}, "measured": ["Measured at 300 K: a = 5.502 Å, b = 2.948 Å and c = 4.060 Å (Bocarsly et al., Chemistry of Materials, 2019; COD 4003012). The relaxed volume is 1.7% smaller. In the measured cell, the relaxed fractional coordinates put every atom within 0.02 Å of its measured place."], "notes_on_the_results": {"notes": ["Relaxed FeB: space group Pnma, 8 atoms in the primitive cell, 8.09 Å³ per atom, 6.84 g/cm³", "Neighbours: Fe has 7 B at 2.14 to 2.18 Å and 10 Fe (6 at 2.62, 2 at 2.91 and 2 at 2.95 Å). B has 2 B at 1.79 Å (111° apart) and 7 Fe at 2.14 to 2.18 Å.", "Formation energy: −0.319 eV per atom, from ferromagnetic bcc Fe (space group Im-3m) and α-rhombohedral B (space group R-3m).", "Magnetism: undecided, since the lowest states are too close to rank with confidence. One has a net moment of 1.3 μB per formula unit, and the results here are for another, which is antiferromagnetic, with no net moment. Spins are opposed in 1/3 of the Fe–Fe pairs at 2.62 Å and in half at 2.91 Å. The moments within atomic spheres, whose radii are about 0.4 of each atom's shortest bond and so grow with it, are Fe ±1.64 and ±1.35; B ±0.03 μB.", "This is the lowest state found from 22 collinear starts. On the structure relaxed from parallel spins, rougher runs with fewer k-points give the states these energies in meV per Fe, by the share of Fe–Fe pairs that are opposed: parallel, 0; this order (1/3 at 2.61 Å, half at 2.92 Å, none at 2.94 Å, none at 3.90 Å and all at 3.93 Å), +4.5; 1/3 at 2.61 Å, half at 2.92 Å, none at 2.94 Å, all at 3.90 Å and all at 3.93 Å, +21; half at 2.61 Å, none at 2.92 Å, none at 2.94 Å, half at 3.90 Å and half at 3.93 Å, +35; all at 2.61 Å, none at 2.92 Å, none at 2.94 Å, all at 3.90 Å and all at 3.93 Å, +64. With each relaxed and with the full k-points, this state lies 2.0 meV per Fe below parallel spins. The list leaves out further states, from +37 up.", "By our own fit to the orders' energies, the couplings compete. So a non-collinear order, which this search leaves out, may be lower.", "This order shifts atoms by up to 0.02 Å, which is averaged out in the structure above.", "Band gap (BEEF-vdW): none, so it is a metal. The density of states at the Fermi level, averaged over about 0.1 eV, is 0.58 per eV per atom."], "on_the_method": {"caveats": ["By our own fit to the orders' energies, the couplings compete. So a non-collinear order, which this search leaves out, may be lower."]}}, "run_times": {"this_calculation": ["VASP, BEEF-vdW single point, 17 runs (8 atoms): from 30 s (72 k-points, spin-polarised, light settings) to 3.6 min (704 k-points, spin-polarised) on 16 vCPUs, summing to 22 min.", "VASP, BEEF-vdW single point, 16 runs (spin-polarised): from 2.1 min (16 atoms, 192 k-points, light settings) to 6.4 min (32 atoms, 96 k-points, light settings) on 32 vCPUs, summing to 57 min.", "The learned potential PET-OMat, finite-difference Hessian to precondition DFT's relaxation, 6 runs: from 9 s (8 atoms) to 13 s (16 atoms) on 4 vCPUs (AMD EPYC), summing to 67 s.", "VASP, BEEF-vdW relaxation, 3 runs (8 atoms, spin-polarised): from 4.3 min (280 k-points, 4 steps) to 9.3 min (704 k-points, 3 steps) on 16 vCPUs (AMD EPYC), summing to 20 min.", "VASP, BEEF-vdW relaxation, 4 runs (16 atoms, spin-polarised): from 10 min (160 k-points, 5 steps) to 12 min (160 k-points, 4 steps) on 32 vCPUs (Intel Xeon), summing to 45 min.", "VASP, BEEF-vdW single point with band energies (16 atoms, 352 k-points, bands at 184 k-points, spin-polarised): 12 min on 32 vCPUs (Intel Xeon).", "Together these used 72 vCPU-hours."]}}